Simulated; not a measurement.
{"what": "The passage of one Na atom through monolayer 1H-MoS₂ with a 21.8° tilt boundary of pentagons and heptagons, with Mo–Mo bonds.", "series": ["Metals through monolayer 1H-MoS₂ with a 21.8° tilt boundary of pentagons and heptagons, with Mo–Mo bonds (the metal changes)", "Na through openings in monolayer 1H-MoS₂ (the opening changes)"], "method": "Plane-wave PAW DFT in our DFT code, with a smooth cutoff about 450 eV, Gaussian smearing of 0.01 eV, a dipole correction and a search for lower electronic states at each minimum and top. Structures, and every value that names no other method, are from r²SCAN+rVV10 on Γ alone, at its own lattice constant. The values of HSE06+rVV10, rev-vdW-DF2, RPBE are single points at those structures, and not their own minima or saddles. HSE06's rVV10 has our DFT code's own fitted damping. RPBE has no dispersion. Each value under energies includes the change that r²SCAN+rVV10 gave on a Γ-centred 3×3 k-mesh. The periodic cell is neutral, with one guest, and the sheet free-standing, with no substrate, metal film or field. Energies are static, with no zero-point or thermal terms, and with collinear spin and no spin–orbit coupling.", "search": "The learned potential PET-MAD-S 1.6 proposed the structures: it dropped the atom on up to ten spots of each face (or of one, where they're alike) and put it at 16 random places in the sheet, all within 2.6 Å of the defect's middle, and relaxed 5 ways through, of which 1 had its minima relaxed in DFT. The minima and tops given here were then relaxed in r²SCAN+rVV10, with every atom free and the cell fixed, the tops by a climbing elastic band. The atom was also dropped into the widest channel in r²SCAN+rVV10 itself. The path is the lowest over all those hops, which may be joined through copies by symmetry. Hops that looked far lower than the highest weren't climbed. No path was tried on which the atom stays behind in place of one of the sheet's, so a lower route may exist. The landings and the path were chosen on the coarser k-mesh. In choosing the deepest minimum, one more within 0.15 eV of the lowest was also compared on the finer one.", "lab_check": "The barriers are unchecked, as we found no measured one for a metal's passage through a known opening. Against related measurements, mostly on supported sheets or bulk crystals, r²SCAN+rVV10 missed two of our marks. Taking a top under the free atom's energy plus 0.3 eV as passable, it gave 4 of 5 reported outcomes (3 of them inferred with DFT's help), but not the only one that was blocked, Au at bilayer silica. For K on graphene it gave a binding 46% (0.46 eV) stronger, and a height just over 7% lower, than those on graphite, against marks of 25% and 7%. It met our marks on 6 bond lengths in graphene's holes (1.2% off on average; 4 are EXAFS fits of N-doped carbon powders) and on adatoms' sites and magnetism (5 of 6 right, but not Co's site).", "known_errors": "The search can miss a lower path or minimum. A second one, with other random starts and twice the effort, moved 5 of 58 random cases' barriers by over 0.1 eV: one down by 0.4 eV (53%), and four up by 8 to 14%. Another learned potential led DFT to a barrier over 0.1 eV lower in 2 of 27 (by 4 to 5%), and to such a deeper minimum in 1 of 28 (by 7% of its binding). Cells about twice as large moved 10 barriers by 0.05 eV on average (1.5% of their mean, but 45% of the smallest), and their binding energies by up to 7%, though the cases that depend most on the k-mesh weren't among them. In 4 cases VASP, on the same structures, differed by up to 0.02 eV in the barrier (at most 8%) and up to 0.13 eV in the binding energy (29% of that one).", "definitions": "A minimum counts if the guest has pulled none of the sheet's atoms from its place and lies within 3.4 Å of the defect's axis, or else only where no other was found. A landing is the lowest such one that an atom dropped from that side relaxed into, which can lie within the sheet, or at which the proposed paths stopped at over 2.1 Å from the middle on that side, if the way from there has the same top. A barrier is the path's top over that landing, so it leaves out the energy to get away again afterwards. The binding energy is the free atom's and the empty sheet's, less that of the deepest minimum that counts, which needn't lie on the path. A height is over the sheet's middle plane, as that lies about the atom. The solid metal is bcc Na.", "empty_sheet": {"cell": "Mo40S80", "unstrained_lattice_constant_A": 3.172, "faces_are_alike": true, "widest_straight_channel_radius_to_the_nuclei_A": 2.07, "cell_moment_muB": {"r²SCAN+rVV10": 0.0, "HSE06+rVV10": 0.0, "rev-vdW-DF2": 0.0, "RPBE": 0.0}, "highest_filled_and_lowest_empty_level_from_the_upper_vacuum_eV": {"r²SCAN+rVV10": [-5.43, -5.31], "HSE06+rVV10": [-5.77, -5.17]}, "about": "The cell holds two opposed boundaries, 10.5 Å apart, and its sides were relaxed before the guest came. The second has the other element's like bonds, and the levels can be its."}, "free_atom_moment_muB": {"r²SCAN+rVV10": 1.0, "HSE06+rVV10": 1.0, "rev-vdW-DF2": 1.0, "RPBE": 1.0}, "energies": {"barrier_from_above_eV": {"r²SCAN+rVV10": 4.71, "HSE06+rVV10": 4.59, "rev-vdW-DF2": 4.71, "RPBE": 4.94}, "binding_energy_eV": {"r²SCAN+rVV10": 2.95, "HSE06+rVV10": 3.06, "rev-vdW-DF2": 2.57, "RPBE": 2.29}, "top_over_the_free_atom_eV": {"r²SCAN+rVV10": 1.76, "HSE06+rVV10": 1.53, "rev-vdW-DF2": 2.14, "RPBE": 2.64}, "deepest_minimum_over_the_solid_metal_eV": {"r²SCAN+rVV10": -1.82}, "top_over_the_solid_metal_eV": {"r²SCAN+rVV10": 2.89}, "deepest_minimum_over_an_adatom_on_the_perfect_sheet_eV": {"r²SCAN+rVV10": -1.46, "HSE06+rVV10": -1.6, "rev-vdW-DF2": -1.39, "RPBE": -1.42}, "top_over_an_adatom_on_the_perfect_sheet_eV": {"r²SCAN+rVV10": 3.26, "HSE06+rVV10": 3.0, "rev-vdW-DF2": 3.32, "RPBE": 3.51}}, "agreement": {"barrier_from_above": "The 4 functionals span 0.35 eV (7% of r²SCAN+rVV10's value), and agree on the sign.", "binding_energy": "The 4 functionals span 0.77 eV (26% of r²SCAN+rVV10's value), and agree on the sign.", "top_over_the_free_atom": "The 4 functionals span 1.11 eV (63% of r²SCAN+rVV10's value), and agree on the sign."}, "rates": {"about": "log₁₀ of the passages a second of an atom at the upper landing, by Arrhenius's law with an assumed, and not calculated, attempt frequency of 10¹³ per second. It leaves out getting away on the far side, and the atom's leaving by easier ways.", "at_100_C": {"r²SCAN+rVV10": -50.6, "HSE06+rVV10": -49.0, "rev-vdW-DF2": -50.6, "RPBE": -53.7, "spread_in_decades": 4.7}, "at_400_C": {"r²SCAN+rVV10": -22.3, "HSE06+rVV10": -21.4, "rev-vdW-DF2": -22.3, "RPBE": -24.0, "spread_in_decades": 2.6}}, "landing_from_above": {"height_A": 3.02, "nearest_neighbours_A": {"S": [2.83, 2.83], "Mo": [3.3, 3.3]}, "guest_hirshfeld_moment_muB": 0.0, "guest_bader_charge_e": 0.9, "largest_move_of_a_sheet_atom_A": 0.07, "cell_moment_muB": {"r²SCAN+rVV10": 1.0, "HSE06+rVV10": 1.0, "rev-vdW-DF2": 1.0, "RPBE": 1.0}, "highest_filled_and_lowest_empty_level_from_the_upper_vacuum_eV": {"r²SCAN+rVV10": [-5.12, -4.93], "HSE06+rVV10": [-5.47, -4.81]}}, "top_of_the_path": {"height_A": 0.0, "nearest_neighbours_A": {"Mo": [2.48, 2.48, 2.5, 2.5], "S": [2.51, 2.51, 2.79, 2.79, 2.79, 2.79]}, "guest_hirshfeld_moment_muB": 0.01, "guest_bader_charge_e": 0.74, "largest_move_of_a_sheet_atom_A": 0.31, "cell_moment_muB": {"r²SCAN+rVV10": 1.0, "HSE06+rVV10": 1.0, "rev-vdW-DF2": 1.0, "RPBE": 1.0}, "about_the_moments": "On the finer k-mesh r²SCAN+rVV10 gives the cell 3.0 μB, so these moments, and the splitting of any levels, come partly from the coarser one.", "highest_filled_and_lowest_empty_level_from_the_upper_vacuum_eV": {"r²SCAN+rVV10": [-5.58, -5.48], "HSE06+rVV10": [-5.97, -5.42]}, "energy_of_bending_the_sheet_alone_eV": 1.61}, "path": {"about": "From above to below, in r²SCAN+rVV10, without the finer mesh. Energies count from the landing from above, and the images' include the smearing's entropy.", "steps": [{"minimum_eV": 0.0, "height_A": 3.02, "nearest_neighbours_A": {"S": [2.83, 2.83], "Mo": [3.3, 3.3]}}, {"hop": "not climbed, as it looked far lower than the highest"}, {"minimum_eV": 0.06, "height_A": 2.99, "nearest_neighbours_A": {"S": [2.79, 2.79], "Mo": [3.31, 3.31]}}, {"hop": "climbed", "top_eV": 4.7, "images_height_A": [2.99, 2.49, 1.66, 0.82, 0.0, -0.82, -1.65, -2.48, -2.99], "images_eV": [0.06, 0.38, 2.09, 4.11, 4.7, 4.12, 2.11, 0.39, 0.06], "images_cell_moment_muB": [3.0, 3.0, 3.0, 3.0, 3.0, 3.0, 3.0, 3.0, 3.0]}, {"minimum_eV": 0.06, "height_A": -2.99, "nearest_neighbours_A": {"S": [2.79, 2.79], "Mo": [3.31, 3.31]}}, {"hop": "not climbed, as it looked far lower than the highest"}, {"minimum_eV": 0.0, "height_A": -3.02, "nearest_neighbours_A": {"S": [2.83, 2.83], "Mo": [3.3, 3.3]}}], "crosses_this_far_from_the_axis_A": 0.0}, "structures": {"about": "Cartesian positions in Å, from r²SCAN+rVV10, of the guest and of 24 of the sheet's atoms about its way.", "cell": [[16.932, 0.0, 0.0], [0.0, 20.971, 0.0], [0.0, 0.0, 17.0]], "empty": ["Mo 1.95 1.17 0.00", "S 0.56 2.29 1.57", "S 0.56 2.29 -1.57", "S -2.35 -3.32 1.53", "S -2.35 -3.32 -1.53", "Mo -1.20 -1.83 0.00", "S -4.81 1.44 1.61", "S -4.81 1.44 -1.61", "Mo -1.20 1.83 0.00", "S -2.35 3.32 1.53", "S -2.35 3.32 -1.53", "Mo -3.78 0.00 0.00", "S -1.87 0.00 1.51", "S -1.87 0.00 -1.51", "Mo 1.17 4.10 0.00", "S 3.65 1.44 1.61", "S 3.65 1.44 -1.61", "Mo 1.17 -4.10 0.00", "Mo 1.95 -1.17 0.00", "S 0.56 -2.29 1.58", "S 0.56 -2.29 -1.57", "S 3.65 -1.44 1.61", "S 3.65 -1.44 -1.61", "Mo 4.69 0.00 0.00"], "landing_from_above": ["Na 1.33 0.00 3.02", "Mo 1.94 1.17 0.00", "S 0.54 2.30 1.58", "S 0.55 2.29 -1.57", "S -2.37 -3.33 1.53", "S -2.37 -3.32 -1.53", "Mo -1.22 -1.83 0.00", "S -4.83 1.45 1.62", "S -4.83 1.44 -1.60", "Mo -1.22 1.83 0.00", "S -2.37 3.33 1.53", "S -2.37 3.32 -1.53", "Mo -3.79 0.00 0.01", "S -1.87 0.00 1.52", "S -1.89 0.00 -1.50", "Mo 1.17 4.10 0.00", "S 3.64 1.45 1.62", "S 3.64 1.44 -1.61", "Mo 1.17 -4.10 0.00", "Mo 1.94 -1.17 0.00", "S 0.54 -2.30 1.58", "S 0.55 -2.29 -1.57", "S 3.64 -1.45 1.62", "S 3.64 -1.44 -1.61", "Mo 4.68 0.00 0.01"], "top_of_the_path": ["Na 0.01 0.00 0.00", "Mo 2.18 1.20 0.00", "S 0.54 2.28 1.52", "S 0.54 2.28 -1.52", "S -2.46 -3.45 1.59", "S -2.46 -3.45 -1.59", "Mo -1.41 -2.05 0.00", "S -4.85 1.46 1.61", "S -4.85 1.46 -1.61", "Mo -1.42 2.05 0.00", "S -2.46 3.45 1.59", "S -2.46 3.45 -1.59", "Mo -3.86 0.00 0.00", "S -1.99 0.00 1.51", "S -1.99 0.00 -1.51", "Mo 1.16 4.10 0.00", "S 3.79 1.44 1.65", "S 3.79 1.44 -1.65", "Mo 1.16 -4.10 0.00", "Mo 2.18 -1.20 0.00", "S 0.54 -2.28 1.52", "S 0.54 -2.28 -1.52", "S 3.79 -1.44 1.65", "S 3.79 -1.44 -1.65", "Mo 4.81 0.00 0.00"]}, "run_times": ["relaxation with r²SCAN+rVV10 in our DFT code (3 atoms): 6 s on 8 vCPUs (AMD EPYC).", "starting structures, relaxed by the learned potential PET-MAD-S 1.6 (120 atoms): 82 s on 4 vCPUs (AMD EPYC).", "relaxation with r²SCAN+rVV10 in our DFT code (120 atoms): 46 s on 16 vCPUs (AMD EPYC).", "r²SCAN+rVV10 relaxations in our DFT code, with searches for lower electronic states, 7 runs (120 to 121 atoms): 256 to 1,353 s each on 16 vCPUs (AMD EPYC, Intel Xeon).", "a search for resting places and paths, by the learned potential PET-MAD-S 1.6 (121 atoms): 1,799 s on 8 vCPUs (AMD EPYC).", "r²SCAN+rVV10 climbing elastic band in our DFT code, with a search for lower electronic states at its top (121 atoms): 1,768 s on 16 vCPUs (AMD EPYC).", "single points in our DFT code, with searches for lower electronic states, by r²SCAN+rVV10, rev-vdW-DF2, RPBE, 4 runs (1 to 121 atoms): 30 to 2,429 s each on 16 vCPUs (AMD EPYC, Intel Xeon).", "HSE06+rVV10 single point in our DFT code, started from r²SCAN+rVV10's, with searches for lower electronic states, 4 runs (1 to 121 atoms): 17 to 169 s each on one H200.", "single points in our DFT code, with searches for lower electronic states, by r²SCAN+rVV10, rev-vdW-DF2, RPBE (121 atoms): 5,140 s on 32 vCPUs (Intel Xeon).", "single points in our DFT code, with searches for lower electronic states, by r²SCAN+rVV10 (120 atoms): 632 s on 16 vCPUs (Intel Xeon).", "r²SCAN+rVV10 relaxation of the solid metal in our DFT code (1 atoms): 9 s on 8 vCPUs (AMD EPYC)."]}